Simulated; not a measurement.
{"formula": "PdB2O4", "space_group": "I-42d", "property": "orbital make-up of the electronic states", "method": {"name": "r²SCAN, with Löwdin's projections of the states", "program": "our DFT code", "known_error": "In our tests on 61 crystals, our DFT code and VASP agreed within 0.05 eV on a centre and 1 point on a share nine times in ten, but another choice of orbitals often changes a share by 10 to 60% of itself, and typically moves a centre by 0.1 eV, or by 0.3 for an early metal's d and 0.7 for a metal's p."}, "notes": ["Our DFT code projects the states on free atoms' orbitals, made orthogonal by Löwdin's method, and our own script averages over energy, so counts and shares are approximate.", "A shell's centre is the mean energy of the middle 80% of its filled states, over all its element's atoms, and its marks are the means around their 10% and 90% points. Its count includes its share of the bonds, so a formally empty shell has one too.", "What a shell has below the lowest energy that is counted, as in the 2s bands of N, O and F, is left out, so its count can be short.", "Energies are from the valence-band top, and states are counted down to −12 eV. A shell may have gaps between its marks, so its centre is a mean and needn't be a level. Weight in a distant band can pull a mark far out, and the centre too.", "The shares of the highest filled and the lowest empty state are means over any states that are degenerate with them. Those within 0.3 eV can differ, since a flatter band nearby can outweigh that state.", "The rest of the states lies in shells that aren't named, such as most elements' outer s, or in no orbital, as between the atoms. Most metals' empty p shells aren't projected on, so their neighbours' counts and shares take in part of that weight.", "The remaining notes are on the crystal's structure and ground state.", "In our tests on compounds of Rh, Ir, Pd, Pt or Au with oxygen or a halogen, the gap in r²SCAN was typically 30 to 50% narrower than HSE06's, which may itself be too wide."], "values": {"filled_shells": {"Pd 4d": {"electrons_per_atom": 8.6, "centre_eV": -1.59, "lower_mark_eV": -5.4, "upper_mark_eV": -0.4}, "B 2p": {"electrons_per_atom": 1.1, "centre_eV": -7.23, "lower_mark_eV": -9.4, "upper_mark_eV": -3.8}, "O 2p": {"electrons_per_atom": 4.9, "centre_eV": -5.1, "lower_mark_eV": -9.1, "upper_mark_eV": -1.8}}, "shares_within_0.3_eV_of_the_valence_band_top_percent": {"Pd 4d": 71, "O 2p": 22, "the rest": 7}, "shares_within_0.3_eV_of_the_conduction_band_bottom_percent": {"Pd 4d": 61, "O 2p": 28, "B 2p": 2, "the rest": 9}, "shares_of_the_highest_filled_state_percent": {"Pd 4d": 65, "O 2p": 29, "the rest": 6}, "shares_of_the_lowest_empty_state_percent": {"Pd 4d": 64, "O 2p": 22, "B 2p": 3, "the rest": 11}}, "structure": {"cell": {"a": 11.685, "c": 5.709}, "sites": [["Pd", "4a", 0, 0, 0], ["Pd", "8d", 0.4196, 0.25, 0.125], ["B", "8d", 0.9992, 0.25, 0.125], ["B", "16e", 0.1483, 0.6846, 0.4465], ["O", "8d", 0.2487, 0.25, 0.125], ["O", "8d", 0.5893, 0.25, 0.125], ["O", "16e", 0.0698, 0.6625, 0.248], ["O", "16e", 0.0736, 0.1872, 0.2913]], "relaxed_in": "r²SCAN", "starting_structure": "a measured one from the Crystallography Open Database"}, "ground_state": {"method": "r²SCAN", "program": "our DFT code", "energy_above_hull_meV_per_atom": 0, "magnetic_order": "none"}, "run_times": {"this_property": ["Our DFT code, r²SCAN single point with density of states (42 atoms, 5×5×5 k-mesh, 11×11×11 k-mesh for the density of states): 2.2 min on 16 vCPUs (AMD EPYC)."]}}